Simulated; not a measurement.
{"formula": "Al8SbAs7", "space_group": "F-43m", "property": "point defect", "of": {"defect": "interstitial H"}, "method": {"name": "DD-RSH-CAM supercell at one k-point, with the atoms relaxed from where r²SCAN left them after a search in PBEsol, and corrected for its size, with r²SCAN's changes of energy in a larger supercell of 128 atoms", "program": "Our DFT code for the hybrid's energies, with VASP 6.6.1 for the search and the defect's orbitals, our DFT code for the band gap and the permittivities, and pydefect 0.10.1 for the correction", "known_error": "Hydrogen's levels were 0.13 eV from measured ones on average in eight semiconductors; those tests had no larger supercell and no relaxation in the hybrid. Those checks against measurement, and any on this hybrid's levels in the notes, took its energies from VASP, and weren't repeated with our DFT code's, which are used here."}, "notes": ["Only its likeliest places were calculated, so a lower one may have been missed. Only the nearest neighbours are listed, so longer bonds may be left out.", "The remaining notes are on the crystal's structure and ground state.", "The gap in r²SCAN is typically 20 to 30% too narrow, by our tests.", "With spin–orbit coupling a gap in r²SCAN is usually too narrow, so it needn't be nearer the real one than the gap without."], "values": {"host_band_gap_eV": 1.81, "stable_charges": [1, -1], "transition_levels": [{"charges": "+1/-1", "above_valence_band_eV": 0.78, "below_conduction_band_eV": 1.02}]}, "structure": {"cell": {"a": 11.485}, "sites": [["Al", "16e", 0.13, 0.13, 0.13], ["Al", "16e", 0.6246, 0.6246, 0.6246], ["Sb", "4a", 0, 0, 0], ["As", "4b", 0.5, 0.5, 0.5], ["As", "24g", 0.5004, 0.25, 0.25]], "relaxed_in": "r²SCAN", "starting_structure": "an ordered model of a disordered alloy, made by putting other elements into a structure from the Materials Project or the Crystallography Open Database and relaxing it with the learned potential PET-OMat"}, "ground_state": {"method": "r²SCAN", "program": "our DFT code", "energy_above_hull_meV_per_atom": 20, "magnetic_order": "none"}, "notes_on_the_results": {"notes": ["Charges from +1 to −1 were calculated, in a supercell of 64 atoms whose images lie 11.5 Å apart. There, at one mean-value k-point, away from Γ, VASP relaxed 20 defect structures with PBEsol, and then, with r²SCAN, the best at each charge that the defect held. A relaxation stops, often at its first step in the second functional, once it is predicted to gain under 4 meV more in the first or 8 meV in the second, and that gain is counted. One that runs out of steps may have up to 50 meV left. The size correction (after Kumagai and Oba) uses a static permittivity of 10.5.", "VASP then relaxed the perfect cell and two of the defect's structures in DD-RSH-CAM, on the same lattice. The perfect cell's atoms moved by up to 0.01 Å, which gained 0.00 eV, and the defect's structures were given the same moves beforehand. The valence-band top is the perfect cell's highest level, moved by r²SCAN's step from its k-point to the true top. The gap of 1.81 eV is DD-RSH-CAM's by our DFT code on r²SCAN's structure, plus the 0.03 eV by which relaxing widened it at the cell's k-point. These values leave out spin–orbit coupling, which narrows the ground state's gap by 0.12 eV. DD-RSH-CAM's share of exact exchange falls from 100% at short range to 12% at long range, which is the inverse of the crystal's electronic permittivity, and is half way between at 0.4 Å. Our DFT code then relaxed each of VASP's DD-RSH-CAM supercells further, with its own PAW files, starting from VASP's spins, and sought no other spin. The hybrid's structures, energies and forces, the potentials for its size corrections and the perfect cell's moves, gain and levels are all our DFT code's. VASP's runs give only the shapes and heights of the defect's orbitals, which decide whether a state counts, and the atoms' shares of the spin.", "With r²SCAN, VASP also relaxed the states that are stable or nearly so in a larger supercell, of 128 atoms whose images lie 16.2 Å apart, and corrected them likewise. That changed their energies by −0.04 eV at +1 and +0.02 eV at −1. DD-RSH-CAM wasn't run in that cell, and its energies at those charges are given the same changes.", "As the Fermi level rises through the gap, the defect's charge goes from +1 to −1. (+1/−1) lies 0.78 eV above the valence-band top and 1.02 eV below the conduction-band bottom. It takes more than one electron at once (negative U), and there the charge 0 lies 0.70 eV higher by a hydrogen-like estimate.", "Counting from the valence-band top, the study from r²SCAN's energies, in HSE06's gap of 1.7 eV, has (+1/−1) at 0.67 eV. That puts (+1/−1) 0.98 eV below HSE06's conduction-band bottom.", "At a charge of +1, it has 1 As at 1.57 Å and 1 Al at 1.84 Å. At a charge of −1, it has 3 Al at 1.84 to 2.25 Å."]}, "run_times": {"this_property": ["Our DFT code, r²SCAN DFPT permittivity and Born charges with their ground state (16 atoms, 4×4×4 k-mesh, 4×4×4 k-mesh for the density and further k-points of its own for the field's response): 18 s on 16 vCPUs (AMD EPYC).", "Our DFT code, RPA@r²SCAN dielectric matrix at one q-point with its ground state (16 atoms, 1 k-point, 1,580 empty bands, 150 eV screening cutoff): 25 s on 16 vCPUs (AMD EPYC).", "Our DFT code, DD-RSH-CAM single point (16 atoms, 4×4×4 k-mesh): 67 s on 16 vCPUs (AMD EPYC).", "Our DFT code, r²SCAN single point (16 atoms, 3×3×3 k-mesh): 7 s on 4 vCPUs (AMD EPYC).", "Our DFT code, HSE06 single point (16 atoms, 4×4×4 k-mesh): 30 s on 16 vCPUs (AMD EPYC).", "Our DFT code, r²SCAN single point with band energies (16 atoms, 4×4×4 k-mesh, bands at 4 k-points): 11 s on 4 vCPUs (AMD EPYC).", "Our DFT code, r²SCAN DFPT Γ-point phonons, permittivity and Born charges with their ground state (16 atoms, 4×4×4 k-mesh, 4×4×4 k-mesh for the density and further k-points of its own for the field's response): 36 s on 16 vCPUs (AMD EPYC).", "pydefect, finite-size charge corrections, 26 runs: 2 to 3 s each on 4 vCPUs, summing to 55 s.", "Our DFT code, DD-RSH-CAM single point of a supercell (64 atoms, 1 k-point): 11 min on 4 vCPUs (Intel Xeon).", "Our DFT code, DD-RSH-CAM further relaxation of a supercell's atoms, 3 runs (1 k-point, 3 steps): from 22 min to 28 min (both of those: 65 atoms) on 4 vCPUs (Intel Xeon), summing to 77 min.", "Its runs, timed or not, include those on the perfect crystal, and the semilocal search for the defect's structures."]}}